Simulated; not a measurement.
{"formula": "CuSbS2", "space_group": "Pnma", "property": "the optical frequencies, with the atoms that move in each", "method": {"name": "lattice dynamics at Γ, starting from the crystal as relaxed in r²SCAN0", "program": "our DFT code", "run_in": "r²SCAN0", "as_run": ["Our DFT code calculated the vibrations at Γ by perturbation theory in r²SCAN0, for the relaxed crystal. The force constants come from a coarser k-mesh than usual, and are corrected by the change that r²SCAN shows between the two."], "in_general": "The harmonic frequencies at the zone centre of the primitive cell are calculated in the ground state's own method and magnetic order, for a metal or an insulator. They leave out the longitudinal shift, anharmonicity and the rest of the zone, so they can't show that a crystal is stable. Against 15 or more crystals' measurements, r²SCAN's and HSE06's highest frequency was typically 2 or 3% off, more if soft. Our DFT code gives the force constants, or VASP the forces on displaced atoms, from which our own scripts take them. The scripts impose the crystal's symmetry and the acoustic sum rule, and find the modes."}, "notes": ["Our DFT code calculated the vibrations at Γ by perturbation theory in r²SCAN0, for the relaxed crystal. The force constants come from a coarser k-mesh than usual, and are corrected by the change that r²SCAN shows between the two."], "structure": {"cell": {"a": 6.051, "b": 3.786, "c": 14.684}, "sites": [["Cu", "4c", 0.2462, 0.25, 0.1732], ["Sb", "4c", 0.2691, 0.25, 0.9317], ["S", "4c", 0.1283, 0.25, 0.3235], ["S", "4c", 0.3794, 0.25, 0.5978]], "relaxed_in": "r²SCAN0", "starting_structure": "a measured one from the Crystallography Open Database"}, "values": {"lowest_optical_vibration_at_Γ_in_cm⁻¹": 37, "highest_vibration_at_Γ_without_the_longitudinal_shift_in_cm⁻¹": 363}, "notes_on_the_results": {"notes": ["Optical vibrations at Γ in cm⁻¹, each with the element that has the largest share of its kinetic energy: 37 (71% Sb), 42 (73% Sb), 44 (60% Sb), 48 (79% Sb), 49 (49% Cu), 55 (63% Sb), 69 (68% Cu), 69 (75% Cu), 69 (50% Cu), 74 (54% Sb), 75 (44% Cu), 75 (72% Cu), 87 (58% Cu), 104 (57% Sb), 104 (59% Sb), 126 (72% Cu), 129 (79% Cu), 130 (70% Cu), 134 (68% Cu), 137 (44% Cu), 141 (54% Cu), 170 (76% S), 171 (58% S), 176 (90% S), 186 (80% S), 213 (72% S), 223 (87% S), 225 (84% S), 238 (83% S), 244 (89% S), 245 (82% S), 249 (84% S), 254 (83% S), 255 (91% S), 259 (83% S), 277 (90% S), 278 (89% S), 318 (86% S), 326 (85% S), 341 (85% S), 341 (88% S), 359 (88% S), 359 (89% S), 359 (84% S), 363 (86% S). In a polar crystal these are the transverse frequencies.", "Each element's frequency in cm⁻¹, if one of its atoms moved in every primitive cell, all in step, with the other atoms held, as a root mean square over sites and directions: Cu 125, Sb 140 and S 256. That leaves out the forces between an atom and its own copies, the nearest 3.8 Å away, so an atom that moved alone could be far faster. The root mean square of all the frequencies at Γ, with the three acoustic ones as zero, is 204 cm⁻¹."]}, "run_times": {"this_calculation": ["Our DFT code, r²SCAN0 DFPT Γ-point phonons with their ground state (16 atoms, 18 k-points): 21 min on 32 vCPUs (AMD EPYC).", "Our DFT code, r²SCAN DFPT Γ-point phonons with their ground state, 2 runs (16 atoms): 96 s (18 k-points) and 6.0 min (80 k-points) on 16 vCPUs (AMD EPYC).", "Together these used 13 vCPU-hours."]}}